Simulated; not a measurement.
{"material": "amorphous Zn₀.₈Al₀.₂O₁.₁ on GaN", "family": "amorphous insulators on GaN and silicon carbide", "design": {"channel": "GaN", "host": "Zn", "guest": "Al", "share": 0.2, "nitrogen": 0}, "what": "one periodic stack of amorphous Zn₀.₈Al₀.₂O₁.₁ and GaN(0001), with two interfaces", "formula": "Al14Ga120Zn56H18N120O86", "method": "Quenched from the melt with the learned potential PET-MAD, and partly relaxed in r²SCAN with the channel's inner planes held. The barriers use this stack's line-up, HSE06 edges for the channel, and dielectric-dependent PBE0 edges for the vibrating glass. The channel is two mirrored halves, whose backs are capped with hydrogen and face each other across a gap.", "check_against_measurements": {"summary": "Barriers for holes were compared with 18 photoemission values from three groups, mostly of simple oxides on GaN. A change of insulator within one group's values was 0.63 eV off, against 1.03 eV for predicting no change, but among the metal oxides alone it was hardly better than predicting no change. Barriers for electrons failed the same check (1.6 eV off, no better than no change), and oxynitrides, the interface's own dipole and the other properties are unchecked.", "properties": {"barrier for holes": {"bar": "missed, with an error in a change of 0.63 eV, where 0.5 was allowed and predicting no change gives 1.03", "least_change_taken_as_resolved": "0.65 eV"}}, "failed": {"barrier for electrons": "an error in a change of 1.63 eV, against a bar of 0.50 and 1.60 for predicting no change"}}, "known_limit": "Against 12 measured cases on GaN and SiC, ten of this method's conduction edges were within about 0.8 eV, as often high as low. MgO's was about 3 eV too low, and that of an oxide of Al and Ti 1.5 eV too high. So a change in the barrier for electrons between insulators was no better than predicting none.", "caveats": ["By our own rule, a cell is partly crystallised if its cations' strongest Bragg peak is over half a perfect crystal's. Glassy ones have 0.15 to 0.4 of it, and some lie between.", "The hybrid's gaps of these glasses can miss those of real films by about 2 eV either way. Silica's is 9.9 eV against a measured 8.9 (Afanas'ev and Stesmans, 2000), and MgO's barriers on GaN are 2.3 eV for holes and 0.1 for electrons, against a measured 1.2 and 2.8 (Supardan and colleagues, 2019)."], "against_photoemission": "This very pair wasn't compared. In the check's ZnO on GaN, the barrier for holes is 0.71 eV below one group's measured value. This design may miss by another amount.", "quench_ps": 15.0, "partly_crystallised": false, "strongest_bragg_peak_of_the_cations": 0.141, "barriers_ev": {"electrons": -0.256, "holes": 1.024}, "r2scan_gap_at_one_k_point_ev": 2.03, "largest_force_left_ev_angstrom": 0.144, "structure_from_learned_potential": {"lattice_angstrom": [[9.567, 5.524, 0.0], [-9.567, 5.524, 0.0], [0.0, 0.0, 49.043]], "sites_fractional": [["Ga", 0.9988, 0.5003, 0.5725], ["Ga", 0.1664, 0.8351, 0.5705], ["Ga", 0.0011, 0.0042, 0.5716], ["Ga", 0.1685, 0.3406, 0.5725], ["Ga", 0.3349, 0.6748, 0.5716], ["Ga", 0.3326, 0.1698, 0.5719], ["Ga", 0.5015, 0.5026, 0.5731], ["Ga", 0.6673, 0.8343, 0.572], ["Ga", 0.4991, 0.0033, 0.5698], ["Ga", 0.6655, 0.3355, 0.5729], ["Ga", 0.8347, 0.6699, 0.5714], ["Ga", 0.8339, 0.1723, 0.5698], ["N", 0.1644, 0.6681, 0.5588], ["N", 0.3318, 0.0031, 0.5581], ["N", 0.1671, 0.1715, 0.5596], ["N", 0.3371, 0.5064, 0.5597], ["N", 0.5043, 0.8387, 0.5585], ["N", 0.499, 0.3357, 0.5596], ["N", 0.6671, 0.6684, 0.5593], ["N", 0.8331, 0.0014, 0.5592], ["N", 0.6652, 0.1708, 0.5583], ["N", 0.8314, 0.5013, 0.5592], ["N", 0.0002, 0.8373, 0.5584], ["N", 0.0025, 0.3372, 0.5581], ["Ga", 0.166, 0.6663, 0.519], ["Ga", 0.3329, 0.0005, 0.5186], ["Ga", 0.1668, 0.1675, 0.5194], ["Ga", 0.334, 0.5007, 0.5196], ["Ga", 0.5007, 0.8337, 0.5188], ["Ga", 0.5002, 0.3338, 0.5195], ["Ga", 0.6665, 0.6666, 0.5193], ["Ga", 0.8332, 0.9997, 0.5191], ["Ga", 0.6665, 0.1678, 0.5187], ["Ga", 0.8331, 0.4998, 0.5194], ["Ga", 0.9998, 0.8337, 0.5188], ["Ga", 0.001, 0.3344, 0.5189], ["N", 0.0, 0.5, 0.5061], ["N", 0.1667, 0.8333, 0.5061], ["N", 0.0, 0.0, 0.5061], ["N", 0.1667, 0.3333, 0.5061], ["N", 0.3333, 0.6667, 0.5061], ["N", 0.3333, 0.1667, 0.5061], ["N", 0.5, 0.5, 0.5061], ["N", 0.6667, 0.8333, 0.5061], ["N", 0.5, 0.0, 0.5061], ["N", 0.6667, 0.3333, 0.5061], ["N", 0.8333, 0.6667, 0.5061], ["N", 0.8333, 0.1667, 0.5061], ["Ga", 0.0, 0.5, 0.4662], ["Ga", 0.1667, 0.8333, 0.4662], ["Ga", 0.0, 0.0, 0.4662], ["Ga", 0.1667, 0.3333, 0.4662], ["Ga", 0.3333, 0.6667, 0.4662], ["Ga", 0.3333, 0.1667, 0.4662], ["Ga", 0.5, 0.5, 0.4662], ["Ga", 0.6667, 0.8333, 0.4662], ["Ga", 0.5, 0.0, 0.4662], ["Ga", 0.6667, 0.3333, 0.4662], ["Ga", 0.8333, 0.6667, 0.4662], ["Ga", 0.8333, 0.1667, 0.4662], ["N", 0.1667, 0.6667, 0.4531], ["N", 0.3333, 1.0, 0.4531], ["N", 0.1667, 0.1667, 0.4531], ["N", 0.3333, 0.5, 0.4531], ["N", 0.5, 0.8333, 0.4531], ["N", 0.5, 0.3333, 0.4531], ["N", 0.6667, 0.6667, 0.4531], ["N", 0.8333, 1.0, 0.4531], ["N", 0.6667, 0.1667, 0.4531], ["N", 0.8333, 0.5, 0.4531], ["N", 0.0, 0.8333, 0.4531], ["N", 1.0, 0.3333, 0.4531], ["Ga", 0.1667, 0.6667, 0.4132], ["Ga", 0.3333, 1.0, 0.4132], ["Ga", 0.1667, 0.1667, 0.4132], ["Ga", 0.3333, 0.5, 0.4132], ["Ga", 0.5, 0.8333, 0.4132], ["Ga", 0.5, 0.3333, 0.4132], ["Ga", 0.6667, 0.6667, 0.4132], ["Ga", 0.8333, 1.0, 0.4132], ["Ga", 0.6667, 0.1667, 0.4132], ["Ga", 0.8333, 0.5, 0.4132], ["Ga", 0.0, 0.8333, 0.4132], ["Ga", 1.0, 0.3333, 0.4132], ["N", 0.0, 0.5, 0.4002], ["N", 0.1667, 0.8333, 0.4002], ["N", 0.0, 0.0, 0.4002], ["N", 0.1667, 0.3333, 0.4002], ["N", 0.3333, 0.6667, 0.4002], ["N", 0.3333, 0.1667, 0.4002], ["N", 0.5, 0.5, 0.4002], ["N", 0.6667, 0.8333, 0.4002], ["N", 0.5, 0.0, 0.4002], ["N", 0.6667, 0.3333, 0.4002], ["N", 0.8333, 0.6667, 0.4002], ["N", 0.8333, 0.1667, 0.4002], ["Ga", 0.0, 0.5, 0.3603], ["Ga", 0.1667, 0.8333, 0.3603], ["Ga", 0.0, 0.0, 0.3603], ["Ga", 0.1667, 0.3333, 0.3603], ["Ga", 0.3333, 0.6667, 0.3603], ["Ga", 0.3333, 0.1667, 0.3603], ["Ga", 0.5, 0.5, 0.3603], ["Ga", 0.6667, 0.8333, 0.3603], ["Ga", 0.5, 0.0, 0.3603], ["Ga", 0.6667, 0.3333, 0.3603], ["Ga", 0.8333, 0.6667, 0.3603], ["Ga", 0.8333, 0.1667, 0.3603], ["N", 0.1667, 0.6667, 0.3472], ["N", 0.3333, 1.0, 0.3472], ["N", 0.1667, 0.1667, 0.3472], ["N", 0.3333, 0.5, 0.3472], ["N", 0.5, 0.8333, 0.3472], ["N", 0.5, 0.3333, 0.3472], ["N", 0.6667, 0.6667, 0.3472], ["N", 0.8333, 1.0, 0.3472], ["N", 0.6667, 0.1667, 0.3472], ["N", 0.8333, 0.5, 0.3472], ["N", 0.0, 0.8333, 0.3472], ["N", 1.0, 0.3333, 0.3472], ["H", 0.3333, 1.0, 0.3264], ["H", 0.1667, 0.1667, 0.3264], ["H", 0.3333, 0.5, 0.3264], ["H", 0.5, 0.8333, 0.3264], ["H", 0.6667, 0.6667, 0.3264], ["H", 0.6667, 0.1667, 0.3264], ["H", 0.8333, 0.5, 0.3264], ["H", 0.0, 0.8333, 0.3264], ["H", 1.0, 0.3333, 0.3264], ["Ga", 0.0, 0.5004, 0.0002], ["Ga", 0.1688, 0.8359, 0.0002], ["Ga", 0.999, 0.9987, 1.0], ["Ga", 0.1675, 0.3321, 0.001], ["Ga", 0.3349, 0.6661, 0.9997], ["Ga", 0.3335, 0.1666, 0.9996], ["Ga", 0.4998, 0.4985, 0.0011], ["Ga", 0.6659, 0.8324, 0.0001], ["Ga", 0.5043, 0.0016, 0.0004], ["Ga", 0.6683, 0.3316, 0.0005], ["Ga", 0.8334, 0.6654, 0.9992], ["Ga", 0.8364, 0.1668, 0.9998], ["N", 0.1695, 0.6687, 0.0126], ["N", 0.3356, 0.0021, 0.0128], ["N", 0.1662, 0.1646, 0.0135], ["N", 0.3343, 0.5003, 0.0135], ["N", 0.5005, 0.8327, 0.0135], ["N", 0.4997, 0.3325, 0.0129], ["N", 0.6667, 0.6651, 0.0127], ["N", 0.8321, 0.9984, 0.0129], ["N", 0.6707, 0.1669, 0.0135], ["N", 0.8333, 0.4997, 0.0135], ["N", 0.9999, 0.8317, 0.0129], ["N", 0.0012, 0.3334, 0.0131], ["Ga", 0.1673, 0.667, 0.0526], ["Ga", 0.3337, 0.0005, 0.0527], ["Ga", 0.1666, 0.1662, 0.0529], ["Ga", 0.3335, 0.5004, 0.0531], ["Ga", 0.5001, 0.8332, 0.0529], ["Ga", 0.4999, 0.333, 0.0529], ["Ga", 0.6671, 0.6667, 0.0528], ["Ga", 0.8332, 0.9999, 0.0527], ["Ga", 0.6675, 0.1667, 0.0529], ["Ga", 0.8334, 0.5002, 0.0528], ["Ga", 0.9999, 0.8329, 0.0526], ["Ga", 0.9999, 0.3333, 0.0529], ["N", 0.0, 0.5, 0.066], ["N", 0.1667, 0.8333, 0.066], ["N", 0.0, 0.0, 0.066], ["N", 0.1667, 0.3333, 0.066], ["N", 0.3333, 0.6667, 0.066], ["N", 0.3333, 0.1667, 0.066], ["N", 0.5, 0.5, 0.066], ["N", 0.6667, 0.8333, 0.066], ["N", 0.5, 0.0, 0.066], ["N", 0.6667, 0.3333, 0.066], ["N", 0.8333, 0.6667, 0.066], ["N", 0.8333, 0.1667, 0.066], ["Ga", 0.0, 0.5, 0.1059], ["Ga", 0.1667, 0.8333, 0.1059], ["Ga", 0.0, 0.0, 0.1059], ["Ga", 0.1667, 0.3333, 0.1059], ["Ga", 0.3333, 0.6667, 0.1059], ["Ga", 0.3333, 0.1667, 0.1059], ["Ga", 0.5, 0.5, 0.1059], ["Ga", 0.6667, 0.8333, 0.1059], ["Ga", 0.5, 0.0, 0.1059], ["Ga", 0.6667, 0.3333, 0.1059], ["Ga", 0.8333, 0.6667, 0.1059], ["Ga", 0.8333, 0.1667, 0.1059], ["N", 0.1667, 0.6667, 0.119], ["N", 0.3333, 1.0, 0.119], ["N", 0.1667, 0.1667, 0.119], ["N", 0.3333, 0.5, 0.119], ["N", 0.5, 0.8333, 0.119], ["N", 0.5, 0.3333, 0.119], ["N", 0.6667, 0.6667, 0.119], ["N", 0.8333, 1.0, 0.119], ["N", 0.6667, 0.1667, 0.119], ["N", 0.8333, 0.5, 0.119], ["N", 0.0, 0.8333, 0.119], ["N", 1.0, 0.3333, 0.119], ["Ga", 0.1667, 0.6667, 0.1589], ["Ga", 0.3333, 1.0, 0.1589], ["Ga", 0.1667, 0.1667, 0.1589], ["Ga", 0.3333, 0.5, 0.1589], ["Ga", 0.5, 0.8333, 0.1589], ["Ga", 0.5, 0.3333, 0.1589], ["Ga", 0.6667, 0.6667, 0.1589], ["Ga", 0.8333, 1.0, 0.1589], ["Ga", 0.6667, 0.1667, 0.1589], ["Ga", 0.8333, 0.5, 0.1589], ["Ga", 0.0, 0.8333, 0.1589], ["Ga", 1.0, 0.3333, 0.1589], ["N", 0.0, 0.5, 0.1719], ["N", 0.1667, 0.8333, 0.1719], ["N", 0.0, 0.0, 0.1719], ["N", 0.1667, 0.3333, 0.1719], ["N", 0.3333, 0.6667, 0.1719], ["N", 0.3333, 0.1667, 0.1719], ["N", 0.5, 0.5, 0.1719], ["N", 0.6667, 0.8333, 0.1719], ["N", 0.5, 0.0, 0.1719], ["N", 0.6667, 0.3333, 0.1719], ["N", 0.8333, 0.6667, 0.1719], ["N", 0.8333, 0.1667, 0.1719], ["Ga", 0.0, 0.5, 0.2118], ["Ga", 0.1667, 0.8333, 0.2118], ["Ga", 0.0, 0.0, 0.2118], ["Ga", 0.1667, 0.3333, 0.2118], ["Ga", 0.3333, 0.6667, 0.2118], ["Ga", 0.3333, 0.1667, 0.2118], ["Ga", 0.5, 0.5, 0.2118], ["Ga", 0.6667, 0.8333, 0.2118], ["Ga", 0.5, 0.0, 0.2118], ["Ga", 0.6667, 0.3333, 0.2118], ["Ga", 0.8333, 0.6667, 0.2118], ["Ga", 0.8333, 0.1667, 0.2118], ["N", 0.1667, 0.6667, 0.2249], ["N", 0.3333, 1.0, 0.2249], ["N", 0.1667, 0.1667, 0.2249], ["N", 0.3333, 0.5, 0.2249], ["N", 0.5, 0.8333, 0.2249], ["N", 0.5, 0.3333, 0.2249], ["N", 0.6667, 0.6667, 0.2249], ["N", 0.8333, 1.0, 0.2249], ["N", 0.6667, 0.1667, 0.2249], ["N", 0.8333, 0.5, 0.2249], ["N", 0.0, 0.8333, 0.2249], ["N", 1.0, 0.3333, 0.2249], ["H", 0.3333, 1.0, 0.2457], ["H", 0.1667, 0.1667, 0.2457], ["H", 0.3333, 0.5, 0.2457], ["H", 0.5, 0.8333, 0.2457], ["H", 0.6667, 0.6667, 0.2457], ["H", 0.6667, 0.1667, 0.2457], ["H", 0.8333, 0.5, 0.2457], ["H", 0.0, 0.8333, 0.2457], ["H", 1.0, 0.3333, 0.2457], ["Zn", 0.0579, 0.4546, 0.7574], ["O", 0.8803, 0.4473, 0.8699], ["O", 0.8059, 0.2931, 0.691], ["Zn", 0.1699, 0.8563, 0.6752], ["O", 0.8423, 0.1627, 0.8607], ["O", 0.4633, 0.6339, 0.7615], ["O", 0.2265, 0.6394, 0.7456], ["Zn", 0.4999, 0.8561, 0.6302], ["Zn", 0.4394, 0.8545, 0.7075], ["Zn", 0.2129, 0.3782, 0.6779], ["O", 0.8305, 0.5244, 0.6634], ["Zn", 0.1502, 0.19, 0.633], ["O", 0.1016, 0.1054, 0.7457], ["Zn", 0.6581, 0.166, 0.6256], ["O", 0.8603, 0.6873, 0.6092], ["Zn", 0.3533, 0.8482, 0.9487], ["O", 0.9892, 0.9673, 0.8557], ["Zn", 0.9807, 0.34, 0.8796], ["Zn", 0.7754, 0.9783, 0.7928], ["O", 0.6539, 0.0198, 0.6489], ["Zn", 0.0068, 0.6676, 0.9487], ["Al", 0.7407, 0.0576, 0.8886], ["O", 0.0436, 0.6907, 0.9093], ["Zn", 0.307, 0.5132, 0.7331], ["Zn", 0.747, 0.1805, 0.7262], ["Zn", 0.0061, 0.4574, 0.6905], ["O", 0.5795, 0.9392, 0.8733], ["Zn", 0.7138, 0.1723, 0.8332], ["O", 0.4823, 0.4964, 0.9612], ["O", 0.8892, 0.632, 0.8253], ["O", 0.9854, 0.4857, 0.6095], ["O", 0.3177, 0.3279, 0.9138], ["O", 0.8329, 0.6515, 0.9617], ["Zn", 0.2121, 0.1903, 0.8862], ["O", 0.814, 0.3521, 0.8143], ["Zn", 0.6707, 0.1648, 0.9473], ["Zn", 0.4821, 0.0796, 0.7511], ["O", 0.651, 0.2478, 0.7575], ["Zn", 0.442, 0.0998, 0.6875], ["O", 0.3658, 0.681, 0.962], ["Zn", 0.6962, 0.4811, 0.9454], ["Al", 0.1952, 0.8864, 0.7819], ["Zn", 0.0185, 0.3481, 0.9479], ["O", 0.1809, 0.3406, 0.9634], ["O", 0.5491, 0.5104, 0.8575], ["O", 0.3319, 0.1606, 0.6105], ["O", 0.2557, 0.8274, 0.7056], ["Zn", 0.0086, 0.1923, 0.7248], ["Zn", 0.1913, 0.875, 0.896], ["O", 0.0063, 0.5039, 0.963], ["Zn", 0.8477, 0.7007, 0.6768], ["Zn", 0.2845, 0.4614, 0.8975], ["Zn", 0.8373, 0.5072, 0.6252], ["O", 0.7986, 0.891, 0.7588], ["Zn", 0.1697, 0.6202, 0.9042], ["O", 0.1181, 0.38, 0.7119], ["O", 0.8301, 0.066, 0.7096], ["O", 0.4051, 0.4994, 0.6996], ["Zn", 0.6567, 0.706, 0.7713], ["O", 0.7175, 0.7816, 0.8112], ["Zn", 0.6956, 0.3103, 0.8895], ["Zn", 0.745, 0.8722, 0.7197], ["Zn", 0.37, 0.4494, 0.7838], ["O", 0.2907, 0.8115, 0.7958], ["Zn", 0.9713, 0.8962, 0.7455], ["Zn", 0.2042, 0.7491, 0.8316], ["Zn", 0.9925, 0.3295, 0.6282], ["O", 0.6972, 0.097, 0.797], ["Zn", 0.997, 0.1442, 0.8425], ["Al", 0.0045, 0.8422, 0.622], ["Al", 0.5938, 0.6624, 0.6304], ["O", 0.8471, 0.1675, 0.9613], ["O", 0.5075, 0.6533, 0.9135], ["Zn", 0.8714, 0.5993, 0.8898], ["O", 0.968, 0.0843, 0.8062], ["O", 0.3399, 0.9821, 0.6565], ["O", 0.7216, 0.5761, 0.7635], ["O", 0.5253, 0.5086, 0.6111], ["O", 0.1094, 0.9948, 0.9056], ["O", 0.3069, 0.2983, 0.6578], ["O", 0.0986, 0.8989, 0.8085], ["Zn", 0.2308, 0.489, 0.8415], ["O", 0.1852, 0.3923, 0.769], ["Zn", 0.6218, 0.5962, 0.8927], ["O", 0.8245, 0.1718, 0.6069], ["O", 0.4511, 0.6652, 0.6497], ["O", 0.6523, 0.4359, 0.7112], ["O", 0.6608, 0.3328, 0.6112], ["O", 0.997, 0.9931, 0.6104], ["O", 0.5413, 0.0505, 0.7161], ["Zn", 0.5654, 0.6347, 0.8298], ["O", 0.3277, 0.8236, 0.9102], ["O", 0.3417, 0.7113, 0.6078], ["O", 0.1672, 0.8694, 0.6084], ["Al", 0.329, 0.0055, 0.6219], ["O", 0.3162, 0.1796, 0.9617], ["O", 0.078, 0.7962, 0.7545], ["O", 0.2604, 0.8966, 0.8576], ["O", 0.0148, 0.837, 0.6572], ["O", 0.9901, 0.992, 0.9627], ["O", 0.3083, 0.1807, 0.8553], ["O", 0.099, 0.553, 0.8312], ["O", 0.3535, 0.1709, 0.7134], ["Zn", 0.184, 0.0142, 0.8387], ["O", 0.9886, 0.5938, 0.7124], ["Al", 0.1357, 0.7145, 0.7302], ["Zn", 0.4573, 0.7709, 0.8915], ["O", 0.5137, 0.0042, 0.9632], ["Zn", 0.8262, 0.014, 0.6263], ["Zn", 0.4394, 0.3433, 0.6927], ["Zn", 0.827, 0.5938, 0.7289], ["Al", 0.5217, 0.6509, 0.6816], ["Zn", 0.4556, 0.0103, 0.8642], ["O", 0.3784, 0.5634, 0.8146], ["Zn", 0.1532, 0.0067, 0.9466], ["Zn", 0.2545, 0.5536, 0.6307], ["O", 0.8388, 0.9923, 0.9054], ["Zn", 0.5902, 0.3846, 0.75], ["O", 0.6564, 0.3162, 0.9634], ["O", 0.1181, 0.4653, 0.6588], ["O", 0.4011, 0.3287, 0.7608], ["Zn", 0.8293, 0.9851, 0.9464], ["O", 0.7213, 0.1765, 0.9094], ["Zn", 0.4749, 0.3299, 0.6326], ["Zn", 0.4951, 0.3231, 0.8538], ["O", 0.6621, 0.8158, 0.9619], ["O", 0.1723, 0.3534, 0.61], ["Zn", 0.0531, 0.2059, 0.778], ["Al", 0.7922, 0.2766, 0.7802], ["O", 0.0905, 0.4225, 0.9118], ["O", 0.2973, 0.6084, 0.8751], ["O", 0.9698, 0.1611, 0.6506], ["O", 0.5618, 0.7888, 0.7033], ["Al", 0.2841, 0.1656, 0.7458], ["O", 0.552, 0.2772, 0.6656], ["O", 0.8973, 0.2323, 0.7567], ["Al", 0.9329, 0.9169, 0.89], ["O", 0.9007, 0.4646, 0.7673], ["Al", 0.7129, 0.382, 0.6829], ["O", 0.6674, 0.823, 0.611], ["Al", 0.9202, 0.4955, 0.835], ["Zn", 0.3509, 0.693, 0.7809], ["Zn", 0.9033, 0.8213, 0.8249], ["O", 0.1759, 0.8464, 0.9616], ["Al", 0.5097, 0.6683, 0.9492], ["O", 0.1346, 0.3094, 0.8629], ["Al", 0.3238, 0.3335, 0.9493], ["O", 0.819, 0.7389, 0.8877], ["Zn", 0.8546, 0.5776, 0.7884], ["O", 0.8574, 0.777, 0.7134], ["O", 0.5818, 0.2053, 0.8572], ["Zn", 0.8087, 0.1225, 0.6742], ["O", 0.4789, 0.0087, 0.6076], ["O", 0.6819, 0.461, 0.9067], ["O", 0.666, 0.6637, 0.6627], ["O", 0.3118, 0.045, 0.7657]]}, "structure_after_r2scan": {"lattice_angstrom": [[9.567, 5.524, 0.0], [-9.567, 5.524, 0.0], [0.0, 0.0, 49.043]], "sites_fractional": [["Ga", 0.9988, 0.4997, 0.5729], ["Ga", 0.1668, 0.8354, 0.5707], ["Ga", 0.0005, 0.004, 0.5716], ["Ga", 0.1682, 0.34, 0.5729], ["Ga", 0.334, 0.6741, 0.572], ["Ga", 0.3323, 0.169, 0.5725], ["Ga", 0.5013, 0.502, 0.5734], ["Ga", 0.6667, 0.8338, 0.5719], ["Ga", 0.4988, 0.0028, 0.5702], ["Ga", 0.6651, 0.3346, 0.5732], ["Ga", 0.8348, 0.6694, 0.5714], ["Ga", 0.8333, 0.1719, 0.5703], ["N", 0.164, 0.6679, 0.5589], ["N", 0.332, 0.0032, 0.5583], ["N", 0.1673, 0.1713, 0.5598], ["N", 0.3367, 0.5059, 0.5599], ["N", 0.5033, 0.838, 0.5587], ["N", 0.4987, 0.3352, 0.5598], ["N", 0.667, 0.6677, 0.5593], ["N", 0.8326, 0.0014, 0.5592], ["N", 0.6647, 0.1702, 0.5584], ["N", 0.8315, 0.5007, 0.5594], ["N", 0.0005, 0.8373, 0.5584], ["N", 0.0021, 0.3366, 0.5584], ["Ga", 0.1659, 0.6663, 0.5192], ["Ga", 0.333, 0.0007, 0.5188], ["Ga", 0.167, 0.1677, 0.5196], ["Ga", 0.334, 0.5007, 0.5198], ["Ga", 0.5005, 0.8338, 0.519], ["Ga", 0.5001, 0.3337, 0.5197], ["Ga", 0.6665, 0.6664, 0.5194], ["Ga", 0.8331, 0.9999, 0.5192], ["Ga", 0.6664, 0.1677, 0.5189], ["Ga", 0.8332, 0.4997, 0.5196], ["Ga", 0.9999, 0.8338, 0.5189], ["Ga", 0.001, 0.3344, 0.5191], ["N", 0.0, 0.5, 0.5061], ["N", 0.1667, 0.8333, 0.5061], ["N", 0.0, 0.0, 0.5061], ["N", 0.1667, 0.3333, 0.5061], ["N", 0.3333, 0.6667, 0.5061], ["N", 0.3333, 0.1667, 0.5061], ["N", 0.5, 0.5, 0.5061], ["N", 0.6667, 0.8333, 0.5061], ["N", 0.5, 0.0, 0.5061], ["N", 0.6667, 0.3333, 0.5061], ["N", 0.8333, 0.6667, 0.5061], ["N", 0.8333, 0.1667, 0.5061], ["Ga", 0.0, 0.5, 0.4662], ["Ga", 0.1667, 0.8333, 0.4662], ["Ga", 0.0, 0.0, 0.4662], ["Ga", 0.1667, 0.3333, 0.4662], ["Ga", 0.3333, 0.6667, 0.4662], ["Ga", 0.3333, 0.1667, 0.4662], ["Ga", 0.5, 0.5, 0.4662], ["Ga", 0.6667, 0.8333, 0.4662], ["Ga", 0.5, 0.0, 0.4662], ["Ga", 0.6667, 0.3333, 0.4662], ["Ga", 0.8333, 0.6667, 0.4662], ["Ga", 0.8333, 0.1667, 0.4662], ["N", 0.1667, 0.6667, 0.4531], ["N", 0.3333, 1.0, 0.4531], ["N", 0.1667, 0.1667, 0.4531], ["N", 0.3333, 0.5, 0.4531], ["N", 0.5, 0.8333, 0.4531], ["N", 0.5, 0.3333, 0.4531], ["N", 0.6667, 0.6667, 0.4531], ["N", 0.8333, 1.0, 0.4531], ["N", 0.6667, 0.1667, 0.4531], ["N", 0.8333, 0.5, 0.4531], ["N", 0.0, 0.8333, 0.4531], ["N", 1.0, 0.3333, 0.4531], ["Ga", 0.1667, 0.6667, 0.4132], ["Ga", 0.3333, 1.0, 0.4132], ["Ga", 0.1667, 0.1667, 0.4132], ["Ga", 0.3333, 0.5, 0.4132], ["Ga", 0.5, 0.8333, 0.4132], ["Ga", 0.5, 0.3333, 0.4132], ["Ga", 0.6667, 0.6667, 0.4132], ["Ga", 0.8333, 1.0, 0.4132], ["Ga", 0.6667, 0.1667, 0.4132], ["Ga", 0.8333, 0.5, 0.4132], ["Ga", 0.0, 0.8333, 0.4132], ["Ga", 1.0, 0.3333, 0.4132], ["N", 0.0, 0.5, 0.4002], ["N", 0.1667, 0.8333, 0.4002], ["N", 0.0, 0.0, 0.4002], ["N", 0.1667, 0.3333, 0.4002], ["N", 0.3333, 0.6667, 0.4002], ["N", 0.3333, 0.1667, 0.4002], ["N", 0.5, 0.5, 0.4002], ["N", 0.6667, 0.8333, 0.4002], ["N", 0.5, 0.0, 0.4002], ["N", 0.6667, 0.3333, 0.4002], ["N", 0.8333, 0.6667, 0.4002], ["N", 0.8333, 0.1667, 0.4002], ["Ga", 0.0, 0.5, 0.3603], ["Ga", 0.1667, 0.8333, 0.3603], ["Ga", 0.0, 0.0, 0.3603], ["Ga", 0.1667, 0.3333, 0.3603], ["Ga", 0.3333, 0.6667, 0.3603], ["Ga", 0.3333, 0.1667, 0.3603], ["Ga", 0.5, 0.5, 0.3603], ["Ga", 0.6667, 0.8333, 0.3603], ["Ga", 0.5, 0.0, 0.3603], ["Ga", 0.6667, 0.3333, 0.3603], ["Ga", 0.8333, 0.6667, 0.3603], ["Ga", 0.8333, 0.1667, 0.3603], ["N", 0.1667, 0.6667, 0.3472], ["N", 0.3333, 1.0, 0.3472], ["N", 0.1667, 0.1667, 0.3472], ["N", 0.3333, 0.5, 0.3472], ["N", 0.5, 0.8333, 0.3472], ["N", 0.5, 0.3333, 0.3472], ["N", 0.6667, 0.6667, 0.3472], ["N", 0.8333, 1.0, 0.3472], ["N", 0.6667, 0.1667, 0.3472], ["N", 0.8333, 0.5, 0.3472], ["N", 0.0, 0.8333, 0.3472], ["N", 1.0, 0.3333, 0.3472], ["H", 0.3333, 1.0, 0.3264], ["H", 0.1667, 0.1667, 0.3264], ["H", 0.3333, 0.5, 0.3264], ["H", 0.5, 0.8333, 0.3264], ["H", 0.6667, 0.6667, 0.3264], ["H", 0.6667, 0.1667, 0.3264], ["H", 0.8333, 0.5, 0.3264], ["H", 0.0, 0.8333, 0.3264], ["H", 1.0, 0.3333, 0.3264], ["Ga", 0.9994, 0.4962, 0.9999], ["Ga", 0.167, 0.8312, 0.0003], ["Ga", 0.9972, 0.9966, 0.0002], ["Ga", 0.1658, 0.3297, 0.0007], ["Ga", 0.3349, 0.663, 0.9999], ["Ga", 0.332, 0.1637, 0.9996], ["Ga", 0.4985, 0.495, 0.0011], ["Ga", 0.6649, 0.8298, 0.0002], ["Ga", 0.5017, 0.9983, 0.0001], ["Ga", 0.6676, 0.3283, 0.0002], ["Ga", 0.8321, 0.6619, 0.9987], ["Ga", 0.8339, 0.1629, 0.9995], ["N", 0.1686, 0.6649, 0.0126], ["N", 0.3336, 0.999, 0.0127], ["N", 0.1652, 0.1627, 0.0135], ["N", 0.3332, 0.4969, 0.0135], ["N", 0.4997, 0.8307, 0.0135], ["N", 0.4992, 0.3295, 0.0128], ["N", 0.6658, 0.6621, 0.0127], ["N", 0.8308, 0.996, 0.0131], ["N", 0.6687, 0.1632, 0.0133], ["N", 0.833, 0.4968, 0.0132], ["N", 0.9986, 0.8289, 0.0127], ["N", 0.9994, 0.3295, 0.013], ["Ga", 0.1671, 0.6665, 0.0526], ["Ga", 0.3335, 0.0002, 0.0527], ["Ga", 0.1665, 0.1661, 0.0529], ["Ga", 0.3333, 0.4999, 0.0531], ["Ga", 0.5, 0.8332, 0.0529], ["Ga", 0.4999, 0.3326, 0.0528], ["Ga", 0.6671, 0.6662, 0.0527], ["Ga", 0.833, 0.9998, 0.0528], ["Ga", 0.6672, 0.1662, 0.0528], ["Ga", 0.8334, 0.4999, 0.0526], ["Ga", 0.9995, 0.8325, 0.0525], ["Ga", 0.9997, 0.3328, 0.0528], ["N", 0.0, 0.5, 0.066], ["N", 0.1667, 0.8333, 0.066], ["N", 0.0, 0.0, 0.066], ["N", 0.1667, 0.3333, 0.066], ["N", 0.3333, 0.6667, 0.066], ["N", 0.3333, 0.1667, 0.066], ["N", 0.5, 0.5, 0.066], ["N", 0.6667, 0.8333, 0.066], ["N", 0.5, 0.0, 0.066], ["N", 0.6667, 0.3333, 0.066], ["N", 0.8333, 0.6667, 0.066], ["N", 0.8333, 0.1667, 0.066], ["Ga", 0.0, 0.5, 0.1059], ["Ga", 0.1667, 0.8333, 0.1059], ["Ga", 0.0, 0.0, 0.1059], ["Ga", 0.1667, 0.3333, 0.1059], ["Ga", 0.3333, 0.6667, 0.1059], ["Ga", 0.3333, 0.1667, 0.1059], ["Ga", 0.5, 0.5, 0.1059], ["Ga", 0.6667, 0.8333, 0.1059], ["Ga", 0.5, 0.0, 0.1059], ["Ga", 0.6667, 0.3333, 0.1059], ["Ga", 0.8333, 0.6667, 0.1059], ["Ga", 0.8333, 0.1667, 0.1059], ["N", 0.1667, 0.6667, 0.119], ["N", 0.3333, 1.0, 0.119], ["N", 0.1667, 0.1667, 0.119], ["N", 0.3333, 0.5, 0.119], ["N", 0.5, 0.8333, 0.119], ["N", 0.5, 0.3333, 0.119], ["N", 0.6667, 0.6667, 0.119], ["N", 0.8333, 1.0, 0.119], ["N", 0.6667, 0.1667, 0.119], ["N", 0.8333, 0.5, 0.119], ["N", 0.0, 0.8333, 0.119], ["N", 1.0, 0.3333, 0.119], ["Ga", 0.1667, 0.6667, 0.1589], ["Ga", 0.3333, 1.0, 0.1589], ["Ga", 0.1667, 0.1667, 0.1589], ["Ga", 0.3333, 0.5, 0.1589], ["Ga", 0.5, 0.8333, 0.1589], ["Ga", 0.5, 0.3333, 0.1589], ["Ga", 0.6667, 0.6667, 0.1589], ["Ga", 0.8333, 1.0, 0.1589], ["Ga", 0.6667, 0.1667, 0.1589], ["Ga", 0.8333, 0.5, 0.1589], ["Ga", 0.0, 0.8333, 0.1589], ["Ga", 1.0, 0.3333, 0.1589], ["N", 0.0, 0.5, 0.1719], ["N", 0.1667, 0.8333, 0.1719], ["N", 0.0, 0.0, 0.1719], ["N", 0.1667, 0.3333, 0.1719], ["N", 0.3333, 0.6667, 0.1719], ["N", 0.3333, 0.1667, 0.1719], ["N", 0.5, 0.5, 0.1719], ["N", 0.6667, 0.8333, 0.1719], ["N", 0.5, 0.0, 0.1719], ["N", 0.6667, 0.3333, 0.1719], ["N", 0.8333, 0.6667, 0.1719], ["N", 0.8333, 0.1667, 0.1719], ["Ga", 0.0, 0.5, 0.2118], ["Ga", 0.1667, 0.8333, 0.2118], ["Ga", 0.0, 0.0, 0.2118], ["Ga", 0.1667, 0.3333, 0.2118], ["Ga", 0.3333, 0.6667, 0.2118], ["Ga", 0.3333, 0.1667, 0.2118], ["Ga", 0.5, 0.5, 0.2118], ["Ga", 0.6667, 0.8333, 0.2118], ["Ga", 0.5, 0.0, 0.2118], ["Ga", 0.6667, 0.3333, 0.2118], ["Ga", 0.8333, 0.6667, 0.2118], ["Ga", 0.8333, 0.1667, 0.2118], ["N", 0.1667, 0.6667, 0.2249], ["N", 0.3333, 1.0, 0.2249], ["N", 0.1667, 0.1667, 0.2249], ["N", 0.3333, 0.5, 0.2249], ["N", 0.5, 0.8333, 0.2249], ["N", 0.5, 0.3333, 0.2249], ["N", 0.6667, 0.6667, 0.2249], ["N", 0.8333, 1.0, 0.2249], ["N", 0.6667, 0.1667, 0.2249], ["N", 0.8333, 0.5, 0.2249], ["N", 0.0, 0.8333, 0.2249], ["N", 1.0, 0.3333, 0.2249], ["H", 0.3333, 1.0, 0.2457], ["H", 0.1667, 0.1667, 0.2457], ["H", 0.3333, 0.5, 0.2457], ["H", 0.5, 0.8333, 0.2457], ["H", 0.6667, 0.6667, 0.2457], ["H", 0.6667, 0.1667, 0.2457], ["H", 0.8333, 0.5, 0.2457], ["H", 0.0, 0.8333, 0.2457], ["H", 1.0, 0.3333, 0.2457], ["Zn", 0.1151, 0.4569, 0.7512], ["O", 0.8536, 0.4275, 0.8655], ["O", 0.7996, 0.2861, 0.6915], ["Zn", 0.1673, 0.8627, 0.676], ["O", 0.8178, 0.138, 0.858], ["O", 0.484, 0.6395, 0.7654], ["O", 0.2611, 0.6591, 0.7397], ["Zn", 0.4926, 0.8566, 0.6316], ["Zn", 0.4246, 0.8477, 0.7156], ["Zn", 0.212, 0.3793, 0.681], ["O", 0.8223, 0.5199, 0.6633], ["Zn", 0.1492, 0.1916, 0.6342], ["O", 0.1137, 0.0997, 0.7483], ["Zn", 0.6562, 0.1647, 0.6266], ["O", 0.8629, 0.6866, 0.6091], ["Zn", 0.3508, 0.836, 0.9482], ["O", 0.9861, 0.9527, 0.8564], ["Zn", 0.9561, 0.3258, 0.8747], ["Zn", 0.7599, 0.9671, 0.7901], ["O", 0.6548, 0.0168, 0.6493], ["Zn", 0.0031, 0.6545, 0.9479], ["Al", 0.7276, 0.0368, 0.8871], ["O", 0.0305, 0.6574, 0.9084], ["Zn", 0.3923, 0.589, 0.7312], ["Zn", 0.7384, 0.1655, 0.727], ["Zn", 0.9994, 0.448, 0.6918], ["O", 0.5663, 0.9103, 0.8732], ["Zn", 0.6947, 0.1481, 0.828], ["O", 0.4794, 0.4885, 0.9613], ["O", 0.8926, 0.6258, 0.8194], ["O", 0.9877, 0.4852, 0.61], ["O", 0.3088, 0.3132, 0.9137], ["O", 0.8305, 0.6426, 0.9612], ["Zn", 0.231, 0.1453, 0.8939], ["O", 0.8227, 0.3295, 0.811], ["Zn", 0.6645, 0.1554, 0.9462], ["Zn", 0.5277, 0.0697, 0.7672], ["O", 0.6816, 0.2614, 0.7582], ["Zn", 0.4386, 0.085, 0.6917], ["O", 0.3674, 0.6736, 0.9624], ["Zn", 0.6935, 0.4725, 0.9444], ["Al", 0.2127, 0.8895, 0.7821], ["Zn", 0.0096, 0.3343, 0.9467], ["O", 0.1769, 0.3357, 0.9631], ["O", 0.5528, 0.4935, 0.8569], ["O", 0.3321, 0.1601, 0.6112], ["O", 0.2492, 0.8448, 0.7075], ["Zn", 0.0053, 0.1776, 0.7286], ["Zn", 0.1777, 0.84, 0.896], ["O", 0.0075, 0.4947, 0.9628], ["Zn", 0.8474, 0.702, 0.675], ["Zn", 0.2303, 0.3928, 0.8903], ["Zn", 0.8376, 0.5061, 0.6253], ["O", 0.8012, 0.8805, 0.7582], ["Zn", 0.1606, 0.5888, 0.9037], ["O", 0.1026, 0.366, 0.7141], ["O", 0.8294, 0.0609, 0.7103], ["O", 0.4089, 0.5001, 0.6988], ["Zn", 0.6794, 0.6934, 0.7734], ["O", 0.716, 0.7688, 0.8113], ["Zn", 0.6782, 0.2868, 0.8869], ["Zn", 0.7415, 0.8666, 0.7202], ["Zn", 0.3727, 0.4444, 0.7835], ["O", 0.2938, 0.802, 0.7963], ["Zn", 0.9785, 0.8969, 0.7443], ["Zn", 0.1751, 0.7468, 0.8298], ["Zn", 0.9902, 0.3258, 0.6288], ["O", 0.6216, 0.0223, 0.7961], ["Zn", 0.9816, 0.1234, 0.8429], ["Al", 0.0051, 0.8435, 0.6216], ["Al", 0.5893, 0.6638, 0.63], ["O", 0.8399, 0.1578, 0.961], ["O", 0.5205, 0.6515, 0.9142], ["Zn", 0.8594, 0.5769, 0.8884], ["O", 0.9446, 0.049, 0.807], ["O", 0.3423, 0.9779, 0.6573], ["O", 0.7482, 0.5727, 0.7617], ["O", 0.5232, 0.5078, 0.6115], ["O", 0.0979, 0.9626, 0.9075], ["O", 0.3049, 0.3007, 0.6588], ["O", 0.1131, 0.8943, 0.8096], ["Zn", 0.2224, 0.4896, 0.8382], ["O", 0.1796, 0.3773, 0.7779], ["Zn", 0.6122, 0.5766, 0.8929], ["O", 0.8224, 0.1709, 0.6073], ["O", 0.4487, 0.6682, 0.6498], ["O", 0.6481, 0.4314, 0.7105], ["O", 0.661, 0.3319, 0.6114], ["O", 0.9944, 0.9919, 0.6101], ["O", 0.5353, 0.0408, 0.7231], ["Zn", 0.5715, 0.6235, 0.831], ["O", 0.3152, 0.7938, 0.9105], ["O", 0.3382, 0.709, 0.6082], ["O", 0.1685, 0.8711, 0.6085], ["Al", 0.3295, 0.0055, 0.623], ["O", 0.3113, 0.1732, 0.9617], ["O", 0.0809, 0.7878, 0.7569], ["O", 0.2516, 0.8864, 0.8587], ["O", 0.015, 0.8402, 0.6566], ["O", 0.9869, 0.9891, 0.9629], ["O", 0.2961, 0.1777, 0.8582], ["O", 0.0894, 0.5521, 0.8322], ["O", 0.3497, 0.168, 0.7132], ["Zn", 0.1809, 0.0086, 0.8411], ["O", 0.9911, 0.595, 0.7116], ["Al", 0.1374, 0.7117, 0.7302], ["Zn", 0.4446, 0.7396, 0.8912], ["O", 0.5053, 0.9979, 0.9629], ["Zn", 0.8224, 0.0106, 0.6264], ["Zn", 0.4357, 0.3359, 0.6923], ["Zn", 0.8234, 0.5956, 0.7245], ["Al", 0.5218, 0.6551, 0.6809], ["Zn", 0.4491, 0.9832, 0.8629], ["O", 0.3875, 0.5659, 0.8157], ["Zn", 0.1472, 0.9922, 0.9485], ["Zn", 0.247, 0.5527, 0.6315], ["O", 0.8344, 0.9811, 0.9044], ["Zn", 0.6019, 0.38, 0.7504], ["O", 0.6577, 0.3101, 0.9632], ["O", 0.1156, 0.4595, 0.6601], ["O", 0.4149, 0.3254, 0.7622], ["Zn", 0.8251, 0.9775, 0.9456], ["O", 0.7008, 0.1526, 0.9077], ["Zn", 0.474, 0.3276, 0.6334], ["Zn", 0.4869, 0.3049, 0.8529], ["O", 0.6614, 0.8113, 0.9624], ["O", 0.1699, 0.3518, 0.6104], ["Zn", 0.0506, 0.1889, 0.7822], ["Al", 0.8421, 0.3171, 0.7755], ["O", 0.0588, 0.3855, 0.909], ["O", 0.2872, 0.5767, 0.8758], ["O", 0.9669, 0.1561, 0.6507], ["O", 0.5462, 0.7734, 0.707], ["Al", 0.3001, 0.1601, 0.7472], ["O", 0.5471, 0.2654, 0.6656], ["O", 0.8921, 0.2031, 0.7603], ["Al", 0.9243, 0.8985, 0.8901], ["O", 0.9693, 0.4864, 0.7658], ["Al", 0.707, 0.3741, 0.6825], ["O", 0.6652, 0.822, 0.6106], ["Al", 0.9083, 0.483, 0.8312], ["Zn", 0.3866, 0.7046, 0.7892], ["Zn", 0.906, 0.8203, 0.8227], ["O", 0.1713, 0.8345, 0.9616], ["Al", 0.5114, 0.6622, 0.9492], ["O", 0.1099, 0.3072, 0.8568], ["Al", 0.3196, 0.3283, 0.9492], ["O", 0.8129, 0.7208, 0.888], ["Zn", 0.9217, 0.6175, 0.7808], ["O", 0.8641, 0.7828, 0.7119], ["O", 0.5649, 0.1801, 0.8538], ["Zn", 0.8101, 0.1203, 0.675], ["O", 0.4785, 0.0088, 0.6081], ["O", 0.671, 0.4383, 0.9061], ["O", 0.667, 0.6727, 0.6622], ["O", 0.3367, 0.0443, 0.7667]]}, "definitions": "The barrier for holes is the channel's valence edge less the insulator's, and that for electrons is the insulator's conduction edge less the channel's. By our own rule, the glass's valence edge passes over one filled level for every 20 anions, which in oxides usually puts it 0.2 to 0.7 eV under the highest, and with nitrogen can put it further. Its conduction edge passes over up to as many empty levels that are spread over fewer than ten atoms.", "run_times": ["r²SCAN and HSE06 on the channel's crystal (4 atoms): 11 s on 16 vCPUs (Intel Xeon).", "melt, quench and vibrations of the glass with PET-MAD, 6 runs (147 atoms): 2,968 to 3,508 s each on 4 vCPUs (AMD EPYC, Intel Xeon).", "r²SCAN relaxation of the glass in the DFT code, 6 runs (147 atoms): 330 to 1,006 s each on 16 vCPUs (Intel Xeon).", "levels of the glass in the DFT code, once with HSE06 and twice with dielectric-dependent PBE0, 6 runs (147 atoms): 983 to 1,627 s each on 16 vCPUs (Intel Xeon).", "melt and quench of the insulator on the channel with PET-MAD, 10 runs (324 atoms): 798 to 3,679 s each on 16 vCPUs (AMD EPYC, Intel Xeon).", "r²SCAN relaxation of the stack in the DFT code, 10 runs (414 atoms): 394 to 1,467 s each on 16 vCPUs (Intel Xeon)."]}